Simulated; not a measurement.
{"material": "amorphous SiO₂/largely crystalline HfO₂ with an oxide layer of 50% La and 50% Lu", "family": "dipole layers between amorphous silica and largely crystalline hafnia", "design": {"dopant": "La", "codopant": "Lu", "share": 50}, "added_cations_1e14_per_cm2": {"La": 3.63, "Lu": 3.63}, "method": "Learned potentials made this structure. NEP89 quenched the two films, and PET-MAD relaxed them, and then, with every mass set to 25 u, melted the middle of the stack at 5000 K, held it at 3200 K for 4.5 ps, cooled it to 1400 K in 9 ps and then to 100 K, and relaxed it. r²SCAN at 500 eV (PAW, Γ point, dipole correction) then relaxed it for up to 12 steps, towards 0.12 eV/Å. Atoms tagged 0 stayed where the potentials put them, and those tagged 2 moved as one body. The undoped stacks' and crystalline oxides' values were calculated beforehand in the DFT code, with the same PAW files. A threshold shift is the vacuum step of a blank, which is the same stack with a layer of HfO₂, less this stack's.", "check_against_measurements": "This method missed its check: for six elements, differences between mean shifts were 0.32 V off, where 0.25 was allowed and predicting no change gives 0.44. That supports a large change's direction, and not its size. The other quantities are unchecked. No measured shift was compared for Lu.", "limits": "There is no silicon channel, gate metal or fixed charge, and the layer was put at the interface by hand. The potentials have no explicit long-range electrostatics. PET-MAD's energies favour large dipoles more than r²SCAN's do, so it probably exaggerates differences between layers. The slab's free faces can set its gap. The melt's height is fixed by an assumed volume for each oxide, which the added thickness mostly repeats.", "note": "This is one small glass. Its step scatters from glass to glass by 0.6 to 1.2 V, depending on the layer, so only the mean of many is a prediction. A state's shares are as the DFT code divides it among the atoms, and another division would give other shares.", "zero_of_the_shifts": "The blank only adds HfO₂ to HfO₂, which should shift nothing, yet its vacuum step lies 0.26 ± 0.05 V from that of the stack with no layer, for an unknown cause. So the zero of these shifts is unsure by about that much, and those from the blank were mostly more negative than the measured ones.", "threshold_shift_of_all_cells_V": {"mean": -0.413, "standard_error": 0.068, "cells": 128, "mean_from_the_stack_with_no_layer": -0.148}, "r2SCAN": {"vacuum_step_hafnia_less_silica_eV": -1.674, "slab_gap_eV": 4.189, "highest_filled_state_shares": {"O": 0.95, "Si": 0.0, "Hf": 0.04, "Lu": 0.0, "La": 0.0}, "lowest_empty_state_shares": {"O": 0.29, "Si": 0.0, "Hf": 0.2, "Lu": 0.01, "La": 0.49}, "threshold_shift_V": -0.151, "largest_force_left_eV_per_angstrom": 0.774, "dopants": {"La": {"effective_coordination_number": 6.21, "oxygen_bond_angstrom": 2.513, "share_of_its_oxygens_on_Si": 0.4, "share_of_its_oxygens_on_Hf": 0.68}, "Lu": {"effective_coordination_number": 4.7, "oxygen_bond_angstrom": 2.177, "share_of_its_oxygens_on_Si": 0.58, "share_of_its_oxygens_on_Hf": 0.42}}, "Si_O_Si_bridges": 41, "oxygens_on_one_Si": 14, "O_O_bonds": 0}, "structure_from_the_learned_potentials": {"cell_angstrom": [10.5, 10.5, 29.0], "elements": "O Si O O O O O O Si Si O O O Si O O O Si O O Si O O O Si Si O Si Si Si Si O O O O O O Si Si O Si O Si O O O O O Si Si O O O Si O O O Si O O Si O Si O O Si Si O O O O O Hf O O O Hf O O O O O O O O O Hf O Hf O O O O O O O Hf O O O O O Hf O Hf O O O Hf O Hf Hf Hf O O O Hf O Hf Hf O O O Hf Hf O Hf O Hf O O Hf O O O Hf O Hf Hf Hf O Hf O O Lu O Lu O O La O O O O O O O O O La La La Lu Lu", "tags": "11000011000111110101000110110001100010001001010111000100100101010110100021211122221122221212212211122111121222221212111121122122212211111212211111111111111111111111", "positions_angstrom": [[0.096, 4.112, 12.369], [0.68, 1.291, 9.226], [7.84, 9.416, 5.642], [8.157, 5.403, 7.432], [1.144, 0.239, 5.889], [3.814, 4.537, 5.63], [7.463, 8.938, 10.134], [6.727, 0.89, 9.698], [5.002, 1.686, 6.165], [2.759, 5.348, 6.592], [5.724, 2.92, 5.419], [5.296, 2.267, 12.853], [5.036, 9.429, 10.344], [4.608, 8.632, 11.685], [8.577, 2.456, 11.806], [6.782, 4.875, 12.271], [7.448, 3.324, 8.94], [10.126, 2.717, 11.666], [1.737, 1.59, 8.011], [3.07, 8.258, 11.383], [8.158, 5.497, 5.804], [0.932, 2.723, 5.691], [3.029, 6.828, 6.011], [9.296, 5.058, 9.718], [2.082, 7.629, 12.482], [9.995, 9.21, 8.695], [9.899, 8.681, 10.264], [1.936, 1.137, 11.8], [6.322, 9.556, 6.208], [4.019, 7.942, 6.626], [8.679, 4.283, 8.482], [5.457, 5.684, 9.907], [0.888, 8.539, 13.023], [1.177, 5.092, 6.491], [6.14, 9.698, 7.826], [0.122, 8.522, 5.646], [2.712, 0.122, 12.686], [4.744, 5.787, 8.488], [5.435, 4.437, 5.873], [9.903, 0.354, 8.744], [5.575, 5.572, 11.52], [5.652, 0.36, 5.548], [0.051, 3.935, 6.269], [4.251, 4.6, 11.932], [9.838, 3.474, 7.664], [5.106, 2.84, 10.177], [8.956, 8.503, 7.682], [1.613, 0.534, 10.337], [8.136, 10.043, 14.166], [6.205, 2.292, 9.086], [4.578, 7.365, 8.063], [5.369, 8.294, 5.794], [9.338, 4.465, 5.315], [8.559, 8.684, 11.31], [8.583, 6.984, 5.404], [2.973, 9.179, 6.536], [0.123, 2.548, 10.104], [1.333, 9.26, 6.493], [5.412, 1.902, 7.71], [2.86, 2.54, 11.718], [9.041, 8.372, 6.06], [8.318, 9.751, 12.554], [1.845, 1.586, 6.391], [8.541, 7.263, 12.012], [5.596, 4.886, 7.435], [4.458, 2.934, 11.659], [6.331, 9.846, 9.447], [3.397, 1.702, 5.982], [1.514, 6.246, 11.85], [3.217, 5.222, 8.175], [0.969, 8.95, 8.05], [6.674, 5.241, 5.175], [6.473, 7.75, 23.399], [1.318, 10.345, 18.704], [10.429, 6.012, 23.772], [7.749, 4.29, 18.238], [2.6, 9.56, 17.283], [4.244, 9.123, 15.879], [2.371, 9.508, 23.82], [5.176, 9.499, 23.769], [2.689, 4.252, 21.996], [10.47, 4.263, 21.809], [4.294, 9.522, 20.212], [6.071, 5.976, 19.487], [2.372, 6.002, 23.814], [7.945, 0.753, 22.008], [6.471, 0.751, 23.396], [7.617, 9.504, 23.825], [2.611, 4.145, 19.562], [10.476, 0.754, 21.812], [6.655, 0.414, 18.655], [10.421, 2.515, 23.763], [2.695, 0.753, 22.004], [6.146, 2.364, 16.567], [5.226, 7.744, 21.811], [7.948, 7.757, 22.015], [4.659, 7.59, 19.577], [6.948, 9.32, 15.03], [3.197, 2.318, 15.126], [5.219, 4.249, 21.803], [2.365, 2.507, 23.814], [4.9, 9.27, 13.135], [4.88, 0.904, 19.634], [9.489, 9.655, 20.068], [4.388, 3.403, 16.204], [10.478, 7.769, 21.82], [3.632, 5.918, 20.215], [7.942, 4.259, 22.003], [3.81, 6.002, 22.286], [7.612, 2.504, 23.814], [9.06, 6.007, 22.299], [1.222, 4.256, 23.392], [7.447, 2.176, 18.096], [5.225, 0.746, 21.808], [2.903, 7.074, 13.819], [5.174, 5.995, 23.764], [7.454, 6.468, 18.018], [8.862, 2.665, 20.038], [9.287, 5.331, 15.861], [0.57, 8.464, 15.004], [5.17, 2.502, 23.761], [1.834, 10.169, 15.438], [4.332, 4.987, 15.045], [1.227, 7.757, 23.402], [1.222, 0.756, 23.397], [3.16, 7.954, 18.384], [3.811, 9.503, 22.291], [7.617, 6.0, 23.823], [9.055, 2.508, 22.289], [6.14, 2.666, 19.603], [10.427, 9.515, 23.783], [3.806, 2.503, 22.285], [3.647, 2.447, 20.206], [10.247, 3.972, 17.008], [8.086, 1.156, 14.428], [10.349, 0.879, 19.52], [1.052, 5.478, 19.344], [6.467, 4.252, 23.391], [9.99, 4.285, 19.026], [9.064, 9.508, 22.303], [2.696, 7.755, 22.007], [6.935, 4.372, 20.196], [9.281, 1.323, 17.703], [8.712, 5.673, 20.143], [9.957, 5.905, 11.402], [5.338, 7.119, 12.026], [7.336, 3.008, 13.297], [8.834, 3.704, 14.781], [6.151, 8.068, 18.067], [10.087, 1.8, 15.519], [0.934, 2.84, 19.406], [3.453, 3.995, 17.815], [9.528, 9.68, 14.989], [1.019, 8.238, 16.954], [0.542, 1.62, 12.54], [4.124, 0.425, 17.818], [7.331, 6.105, 16.09], [0.048, 6.43, 14.853], [9.406, 6.525, 17.733], [2.33, 4.745, 13.499], [0.46, 7.808, 19.215], [5.23, 7.314, 14.605], [3.713, 0.286, 14.39], [5.959, 9.86, 16.913]]}, "structure_after_r2SCAN": {"cell_angstrom": [10.5, 10.5, 29.0], "elements": "O Si O O O O O O Si Si O O O Si O O O Si O O Si O O O Si Si O Si Si Si Si O O O O O O Si Si O Si O Si O O O O O Si Si O O O Si O O O Si O O Si O Si O O Si Si O O O O O Hf O O O Hf O O O O O O O O O Hf O Hf O O O O O O O Hf O O O O O Hf O Hf O O O Hf O Hf Hf Hf O O O Hf O Hf Hf O O O Hf Hf O Hf O Hf O O Hf O O O Hf O Hf Hf Hf O Hf O O Lu O Lu O O La O O O O O O O O O La La La Lu Lu", "tags": "11000011000111110101000110110001100010001001010111000100100101010110100021211122221122221212212211122111121222221212111121122122212211111212211111111111111111111111", "positions_angstrom": [[0.061, 4.235, 12.307], [0.643, 1.319, 9.2], [7.84, 9.416, 5.642], [8.157, 5.403, 7.432], [1.144, 0.239, 5.889], [3.814, 4.537, 5.63], [7.497, 8.962, 10.091], [6.812, 0.911, 9.67], [5.002, 1.686, 6.165], [2.759, 5.348, 6.592], [5.724, 2.92, 5.419], [5.15, 2.218, 12.84], [5.043, 9.466, 10.161], [4.6, 8.668, 11.473], [8.574, 2.526, 11.968], [6.633, 4.922, 12.417], [7.448, 3.324, 8.94], [10.088, 2.815, 11.649], [1.737, 1.59, 8.011], [3.062, 8.403, 11.099], [8.158, 5.497, 5.804], [0.932, 2.723, 5.691], [3.029, 6.828, 6.011], [9.266, 5.042, 9.748], [2.003, 7.79, 12.119], [9.995, 9.21, 8.695], [9.905, 8.563, 10.196], [1.877, 1.108, 11.709], [6.322, 9.556, 6.208], [4.019, 7.942, 6.626], [8.679, 4.283, 8.482], [5.494, 5.636, 9.888], [0.634, 8.517, 12.509], [1.177, 5.092, 6.491], [6.14, 9.698, 7.826], [0.122, 8.522, 5.646], [2.588, 0.036, 12.6], [4.744, 5.787, 8.488], [5.435, 4.437, 5.873], [9.903, 0.354, 8.744], [5.489, 5.536, 11.503], [5.652, 0.36, 5.548], [0.051, 3.935, 6.269], [4.166, 4.554, 11.817], [9.838, 3.474, 7.664], [5.136, 2.811, 10.158], [8.956, 8.503, 7.682], [1.499, 0.474, 10.293], [8.436, 10.035, 13.982], [6.226, 2.285, 9.068], [4.578, 7.365, 8.063], [5.369, 8.294, 5.794], [9.338, 4.465, 5.315], [8.597, 8.706, 11.252], [8.583, 6.984, 5.404], [2.973, 9.179, 6.536], [0.073, 2.564, 10.096], [1.333, 9.26, 6.493], [5.412, 1.902, 7.71], [2.845, 2.428, 11.523], [9.041, 8.372, 6.06], [8.534, 9.903, 12.361], [1.845, 1.586, 6.391], [8.433, 7.298, 11.97], [5.596, 4.886, 7.435], [4.391, 2.915, 11.574], [6.393, 9.886, 9.4], [3.397, 1.702, 5.982], [1.669, 6.295, 11.577], [3.217, 5.222, 8.175], [0.969, 8.95, 8.05], [6.674, 5.241, 5.175], [6.909, 8.075, 22.796], [1.61, 10.643, 18.143], [10.865, 6.336, 23.17], [8.387, 4.606, 17.577], [2.988, 9.86, 16.862], [4.58, 9.445, 15.436], [2.807, 9.832, 23.217], [5.612, 9.824, 23.166], [3.126, 4.577, 21.393], [10.906, 4.588, 21.206], [4.814, 9.898, 19.582], [6.535, 6.242, 18.93], [2.808, 6.326, 23.211], [8.381, 1.078, 21.405], [6.907, 1.075, 22.793], [8.053, 9.828, 23.222], [3.026, 4.479, 19.086], [10.912, 1.079, 21.209], [7.141, 0.926, 17.765], [10.857, 2.839, 23.16], [3.131, 1.077, 21.402], [6.206, 2.844, 15.602], [5.662, 8.069, 21.208], [8.384, 8.082, 21.412], [5.108, 7.915, 19.048], [7.361, 9.025, 14.689], [2.877, 2.744, 14.69], [5.655, 4.574, 21.2], [2.801, 2.831, 23.212], [5.022, 9.391, 12.839], [5.431, 1.299, 18.965], [9.817, 9.968, 19.51], [4.354, 3.65, 15.635], [10.914, 8.093, 21.217], [4.088, 6.229, 19.642], [8.378, 4.583, 21.4], [4.246, 6.326, 21.683], [8.049, 2.828, 23.211], [9.496, 6.332, 21.696], [1.658, 4.58, 22.789], [7.824, 2.681, 16.906], [5.661, 1.071, 21.205], [2.693, 7.57, 13.626], [5.61, 6.32, 23.162], [7.834, 6.882, 17.521], [9.286, 3.025, 19.578], [9.525, 5.422, 15.581], [0.983, 8.476, 14.58], [5.606, 2.827, 23.158], [2.037, 10.478, 15.132], [4.326, 5.289, 14.605], [1.664, 8.082, 22.8], [1.658, 1.081, 22.794], [3.566, 8.267, 17.937], [4.247, 9.828, 21.688], [8.053, 6.325, 23.22], [9.491, 2.832, 21.686], [6.573, 3.116, 18.561], [10.863, 9.84, 23.18], [4.242, 2.828, 21.682], [4.185, 2.78, 19.607], [10.904, 4.423, 16.57], [8.032, 1.034, 14.556], [10.66, 1.202, 18.971], [1.469, 5.798, 18.881], [6.904, 4.576, 22.788], [10.48, 4.517, 18.556], [9.5, 9.832, 21.7], [3.132, 8.08, 21.404], [7.443, 4.59, 19.532], [9.72, 1.763, 17.166], [9.153, 6.008, 19.53], [10.018, 6.095, 11.294], [5.191, 7.117, 11.9], [7.271, 3.022, 13.49], [8.741, 3.54, 15.091], [6.529, 8.449, 17.564], [10.76, 1.627, 15.103], [1.385, 3.097, 18.95], [3.759, 4.364, 17.313], [9.927, 9.83, 14.656], [1.531, 8.354, 16.46], [0.553, 1.714, 12.511], [4.475, 0.844, 17.238], [7.498, 6.284, 15.687], [0.211, 6.454, 14.37], [9.747, 6.99, 17.086], [2.181, 4.975, 13.446], [0.798, 8.078, 18.675], [5.568, 7.415, 14.341], [3.966, 0.518, 13.94], [6.394, 10.153, 16.29]]}, "run_times": ["melt and quench of 2 cells with the learned potential PET-MAD, 64 runs (164 atoms): 2,017 to 5,329 s each on 4 vCPUs (AMD EPYC, Intel Xeon).", "r²SCAN relaxation, 128 runs (164 atoms): 129 to 757 s each on 16 vCPUs (AMD EPYC, Intel Xeon).", "HSE06 single point, 4 runs (164 atoms): 446 to 732 s each on 16 vCPUs (AMD EPYC, Intel Xeon)."]}